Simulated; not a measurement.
{"formula": "ZnFeSnO4", "space_group": "P4_122", "property": "effective masses", "method": {"name": "r²SCAN+U without spin–orbit coupling or phonons, as the bare bands' conductivity masses, averaged over each edge's carriers at 300 K", "program": "The DFT code and BoltzTraP2 26.3.1"}, "notes": ["A carrier's mass is the harmonic mean over directions.", "The distance to the next band is the least at one k-point, among the states within 0.1 eV of the edge.", "The moments are held in their order, which a real crystal may have lost at 300 K. Another order, even of nearly the same energy, can halve or double a heavy mass.", "Values are capped at 50 mₑ. A heavier mass is only rough, and the interpolation's noise can make it far too light.", "These masses can depend strongly on the U, and with the same U two codes differed by a quarter in one of our tests. Real carriers in such a crystal may hop as small polarons, which are left out.", "The remaining notes are on the crystal's structure and ground state.", "In our tests on oxides, the gap in r²SCAN with a U missed measured ones by 0.5 eV on average, and was about as often too wide as too narrow.", "r²SCAN+U can choose the wrong magnetic order, or give one to a crystal that really has none."], "caution": "Some of these results are doubtful; see the notes after them.", "values": {"electron_mass_mₑ": 0.28, "electron_masses_by_direction_mₑ": {"in the ab plane": 0.28, "along c": 0.29}, "electron_density_of_states_mass_mₑ": 0.27, "effective_density_of_conduction_states_at_300_K_per_cm3": 3.6e+18, "distance_to_the_next_conduction_band_of_its_spin_eV": 2.4, "hole_mass_mₑ": "over 50", "hole_masses_by_direction_mₑ": {"in the ab plane": "over 50", "along c": "over 50"}, "hole_density_of_states_mass_mₑ": 24, "effective_density_of_valence_states_at_300_K_per_cm3": 3e+21, "distance_to_the_next_valence_band_of_its_spin_eV": 0.0}, "structure": {"cell": {"a": 6.199, "c": 8.56}, "sites": [["Zn", "4c", 0.256, 0.256, 0.375], ["Fe", "4a", 0, 0.2301, 0], ["Sn", "4b", 0.5, 0.234, 0], ["O", "8d", 0.0082, 0.2598, 0.7544], ["O", "8d", 0.2605, 0.4761, 0.9912]], "relaxed_in": "r²SCAN+U (U = 2.5 eV on Fe)", "starting_structure": "a calculated one from the Open Quantum Materials Database"}, "ground_state": {"method": "r²SCAN+U", "program": "dft", "energy_above_hull_meV_per_atom": 0, "magnetic_order": "antiferromagnetic"}, "notes_on_the_results": {"notes": ["Holes: 54 mₑ in the ab plane and 84 along c, with a harmonic mean of 61. Their density-of-states mass, with all bands and valleys, is 24.3 mₑ. At the edge's own wavevector, the next band of its spin lies 0.02 eV lower. Among the states within 0.1 eV of the edge, that vertical distance falls to zero.", "The gap of these bands, 0.65 eV, is well under HSE06's, 1.13, but HSE06 can overstate the gaps of such compounds, so either may be the nearer.", "The magnetic cell is twice as large as the crystal's primitive cell. That folds the bands, so the next band can be the same one, brought from another wavevector.", "A check of the slopes at some points suggests that the interpolation makes the holes about 12% too heavy.", "The remaining notes are on the crystal's structure and ground state.", "The lowest calculated mixture of competing phases rests on the fitted energy of Fe, with which that metal's compounds are usually off by 0.1 eV for each of its atoms, and seldom by over 0.3. Alloys and other metal-rich compounds of Fe are left out in r²SCAN+U, and one of them might lower the mixture."], "on_the_method": {"known_error": "We have no test on magnets or on bands as narrow as its holes', whose masses depend strongly on the functional and the U, and whose real carriers often hop as small polarons."}}, "run_times": {"this_property": ["r²SCAN+U single point with band energies, 8 runs (56 atoms, 54 k-points, spin-polarised): from 66 s (bands at 18 k-points) to 8.3 min (bands at 160 k-points) on 16 vCPUs, summing to 34 min.", "BoltzTraP2, band interpolation and Boltzmann transport (56 atoms, 10 bands, 110 irreducible k-points): 12 s on 4 vCPUs (AMD EPYC).", "Together these used 9.1 vCPU-hours."]}}